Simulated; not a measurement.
{"material": "amorphous Sn₀.₇Ta₀.₃O₂.₁₅ on GaN", "family": "amorphous insulators on GaN and silicon carbide", "design": {"channel": "GaN", "host": "Sn", "guest": "Ta", "share": 0.3, "nitrogen": 0}, "what": "one cell of amorphous Sn₀.₇Ta₀.₃O₂.₁₅", "formula": "Sn23Ta10O71", "method": "Quenched from the melt with the learned potential PET-MAD, which also gave the vibrations, and relaxed with its cell in r²SCAN (our DFT code). The gap with vibrations is from one snapshot, so its difference from the gap at rest is noisy. A gap is at Γ. It passes over one filled level for every 20 anions, and up to as many empty ones that are spread over fewer than ten atoms. The optical permittivity is from r²SCAN in VASP.", "check_against_measurements": {"summary": "Barriers for holes were compared with 18 photoemission values from three groups, mostly of simple oxides on GaN. A change of insulator within one group's values was 0.63 eV off, against 1.03 eV for predicting no change, but among the metal oxides alone it was hardly better than predicting no change. Barriers for electrons failed the same check (1.6 eV off, no better than no change), and oxynitrides, the interface's own dipole and the other properties are unchecked.", "properties": {"barrier for holes": {"bar": "missed, with an error in a change of 0.63 eV, where 0.5 was allowed and predicting no change gives 1.03", "least_change_taken_as_resolved": "0.65 eV"}}, "failed": {"barrier for electrons": "an error in a change of 1.63 eV, against a bar of 0.50 and 1.60 for predicting no change"}}, "known_limit": "Against 12 measured cases on GaN and SiC, ten of this method's conduction edges were within about 0.8 eV, as often high as low. MgO's was about 3 eV too low, and that of an oxide of Al and Ti 1.5 eV too high. So a change in the barrier for electrons between insulators was no better than predicting none.", "caveats": ["By our own rule, a cell is partly crystallised if its cations' strongest Bragg peak is over half a perfect crystal's. Glassy ones have 0.15 to 0.4 of it, and some lie between.", "The hybrid's gaps of these glasses can miss those of real films by about 2 eV either way. Silica's is 9.9 eV against a measured 8.9 (Afanas'ev and Stesmans, 2000), and MgO's barriers on GaN are 2.3 eV for holes and 0.1 for electrons, against a measured 1.2 and 2.8 (Supardan and colleagues, 2019)."], "quench_ps": 13.8, "partly_crystallised": false, "density_g_cm3": 6.513, "optical_permittivity_zz": 3.876, "gap_ev": {"r2scan": 2.505, "hse06": 3.54, "dielectric_dependent_pbe0": 4.36, "dielectric_dependent_pbe0_with_vibrations": 4.202}, "cations": {"Sn": {"anions_around": 5.696, "median_bond_angstrom": 2.068}, "Ta": {"anions_around": 6.0, "median_bond_angstrom": 1.998}}, "largest_force_left_ev_angstrom": 0.037, "structure_from_learned_potential": {"lattice_angstrom": [[11.342, 0.0, 0.0], [0.0, 11.342, 0.0], [0.0, 0.0, 11.342]], "sites_fractional": [["O", 0.0961, 0.4623, 0.041], ["O", 0.1909, 0.0754, 0.2346], ["O", 0.1589, 0.1636, 0.9916], ["O", 0.2131, 0.5881, 0.6263], ["O", 0.2428, 0.012, 0.6811], ["O", 0.0364, 0.4562, 0.2575], ["O", 0.201, 0.5206, 0.3761], ["O", 0.0983, 0.5557, 0.814], ["Sn", 0.1981, 0.809, 0.0966], ["O", 0.9435, 0.0332, 0.2502], ["Sn", 0.7467, 0.688, 0.8261], ["O", 0.2596, 0.8954, 0.9367], ["O", 0.0246, 0.4519, 0.5884], ["Ta", 0.2072, 0.4895, 0.2034], ["Ta", 0.9029, 0.8669, 0.2091], ["O", 0.4034, 0.2253, 0.3301], ["Sn", 0.6344, 0.2893, 0.9987], ["O", 0.4572, 0.4041, 0.4482], ["O", 0.7994, 0.4109, 0.6613], ["O", 0.0428, 0.9352, 0.051], ["Sn", 0.1108, 0.3234, 0.9321], ["Sn", 0.1939, 0.9342, 0.3602], ["Sn", 0.2232, 0.2235, 0.3326], ["O", 0.5274, 0.2667, 0.1426], ["O", 0.4529, 0.8844, 0.7375], ["O", 0.2966, 0.8538, 0.4768], ["Sn", 0.5725, 0.6553, 0.4441], ["O", 0.3761, 0.7355, 0.051], ["O", 0.5482, 0.7951, 0.3297], ["O", 0.0336, 0.2358, 0.343], ["Sn", 0.9472, 0.3098, 0.6612], ["O", 0.8581, 0.4872, 0.1383], ["O", 0.5308, 0.3223, 0.849], ["O", 0.0528, 0.0172, 0.8323], ["O", 0.7453, 0.3124, 0.1478], ["O", 0.2195, 0.3226, 0.1881], ["Sn", 0.0567, 0.0964, 0.1244], ["O", 0.9805, 0.2537, 0.101], ["O", 0.2734, 0.4025, 0.8949], ["Sn", 0.9805, 0.5989, 0.0526], ["O", 0.3606, 0.4319, 0.6887], ["O", 0.5228, 0.0309, 0.5068], ["O", 0.0046, 0.6695, 0.4916], ["Ta", 0.9011, 0.3374, 0.2239], ["Sn", 0.0252, 0.6334, 0.6635], ["Sn", 0.73, 0.374, 0.486], ["Sn", 0.2257, 0.0543, 0.8588], ["O", 0.5194, 0.9244, 0.0262], ["O", 0.0655, 0.7369, 0.9717], ["O", 0.8614, 0.4276, 0.378], ["Ta", 0.6572, 0.4018, 0.7505], ["O", 0.6189, 0.7936, 0.8842], ["Sn", 0.3724, 0.2774, 0.7934], ["Ta", 0.6855, 0.9494, 0.96], ["O", 0.2247, 0.3188, 0.4934], ["O", 0.8124, 0.6161, 0.9747], ["O", 0.6303, 0.5592, 0.78], ["O", 0.6042, 0.3078, 0.608], ["O", 0.3805, 0.1289, 0.8831], ["O", 0.0292, 0.1696, 0.5849], ["O", 0.792, 0.849, 0.3283], ["O", 0.608, 0.0109, 0.2791], ["Ta", 0.0041, 0.8663, 0.8713], ["Sn", 0.4282, 0.8152, 0.8947], ["O", 0.7868, 0.0268, 0.4667], ["O", 0.413, 0.634, 0.4977], ["O", 0.0436, 0.9938, 0.4468], ["O", 0.9129, 0.7064, 0.1723], ["O", 0.8429, 0.2404, 0.5297], ["Sn", 0.4895, 0.217, 0.4912], ["Ta", 0.9347, 0.1154, 0.428], ["O", 0.6892, 0.0396, 0.8364], ["O", 0.3526, 0.6651, 0.831], ["O", 0.6771, 0.538, 0.5101], ["O", 0.0865, 0.8422, 0.2503], ["O", 0.2595, 0.0877, 0.4503], ["O", 0.8387, 0.8514, 0.8703], ["Ta", 0.2614, 0.5425, 0.7851], ["O", 0.3727, 0.5009, 0.2109], ["O", 0.0561, 0.793, 0.7359], ["Sn", 0.6674, 0.1629, 0.2224], ["O", 0.6392, 0.8012, 0.5261], ["Ta", 0.6647, 0.9266, 0.4189], ["O", 0.1936, 0.2318, 0.7663], ["O", 0.6188, 0.5158, 0.2683], ["O", 0.8583, 0.6443, 0.7076], ["O", 0.626, 0.7102, 0.1197], ["O", 0.7462, 0.3365, 0.872], ["Sn", 0.4897, 0.384, 0.2712], ["Sn", 0.2039, 0.1678, 0.5986], ["Ta", 0.6957, 0.5633, 0.1192], ["Sn", 0.3163, 0.4887, 0.514], ["O", 0.8254, 0.2005, 0.3058], ["Sn", 0.3848, 0.944, 0.5937], ["O", 0.6746, 0.1164, 0.0477], ["O", 0.6224, 0.2715, 0.3729], ["O", 0.6055, 0.4719, 0.0252], ["O", 0.3153, 0.8724, 0.2219], ["O", 0.1613, 0.6406, 0.1471], ["Sn", 0.0172, 0.5147, 0.4215], ["O", 0.9737, 0.3216, 0.8305], ["Sn", 0.4827, 0.8168, 0.1688], ["O", 0.3872, 0.1914, 0.6316], ["O", 0.8025, 0.92, 0.0876]]}, "structure_after_r2scan": {"lattice_angstrom": [[11.244, 0.014, -0.06], [0.014, 11.306, 0.02], [-0.06, 0.02, 11.385]], "sites_fractional": [["O", 0.0964, 0.4661, 0.0422], ["O", 0.1899, 0.0788, 0.234], ["O", 0.1597, 0.1624, 0.9904], ["O", 0.2131, 0.5884, 0.6283], ["O", 0.2446, 0.0094, 0.6786], ["O", 0.0366, 0.4574, 0.2588], ["O", 0.2018, 0.5222, 0.379], ["O", 0.0938, 0.5513, 0.8125], ["Sn", 0.1999, 0.8115, 0.0948], ["O", 0.944, 0.0344, 0.2461], ["Sn", 0.7445, 0.6894, 0.8249], ["O", 0.2585, 0.8949, 0.9319], ["O", 0.0255, 0.4467, 0.5899], ["Ta", 0.2076, 0.4927, 0.2063], ["Ta", 0.9028, 0.8675, 0.2104], ["O", 0.4047, 0.2239, 0.3316], ["Sn", 0.6317, 0.2951, 0.0022], ["O", 0.458, 0.4036, 0.4503], ["O", 0.8035, 0.4066, 0.6673], ["O", 0.048, 0.9355, 0.0476], ["Sn", 0.1085, 0.3241, 0.9387], ["Sn", 0.1951, 0.9356, 0.3571], ["Sn", 0.2236, 0.2255, 0.3315], ["O", 0.5244, 0.268, 0.1445], ["O", 0.4531, 0.8733, 0.7334], ["O", 0.296, 0.8501, 0.4733], ["Sn", 0.5758, 0.6485, 0.4371], ["O", 0.3795, 0.7414, 0.0542], ["O", 0.5465, 0.7945, 0.3295], ["O", 0.0322, 0.2372, 0.3435], ["Sn", 0.9505, 0.3037, 0.6639], ["O", 0.8569, 0.4888, 0.1398], ["O", 0.5307, 0.3223, 0.851], ["O", 0.0506, 0.0181, 0.8282], ["O", 0.7423, 0.3148, 0.1508], ["O", 0.2212, 0.325, 0.187], ["Sn", 0.0565, 0.0966, 0.1215], ["O", 0.9813, 0.2568, 0.1], ["O", 0.2717, 0.3986, 0.8964], ["Sn", 0.9781, 0.6004, 0.0503], ["O", 0.3602, 0.4319, 0.6911], ["O", 0.5229, 0.0271, 0.5049], ["O", 0.9999, 0.6652, 0.4916], ["Ta", 0.9002, 0.3375, 0.2255], ["Sn", 0.0226, 0.6329, 0.6631], ["Sn", 0.7313, 0.3724, 0.4897], ["Sn", 0.2242, 0.055, 0.855], ["O", 0.5189, 0.9311, 0.0208], ["O", 0.0665, 0.7353, 0.9701], ["O", 0.8603, 0.4264, 0.3789], ["Ta", 0.6587, 0.4025, 0.7517], ["O", 0.6176, 0.7958, 0.8849], ["Sn", 0.372, 0.276, 0.7925], ["Ta", 0.6866, 0.9533, 0.9578], ["O", 0.2254, 0.3183, 0.4919], ["O", 0.8088, 0.6153, 0.9737], ["O", 0.6279, 0.5598, 0.7794], ["O", 0.6063, 0.3038, 0.6107], ["O", 0.3817, 0.1261, 0.8804], ["O", 0.0309, 0.1651, 0.5834], ["O", 0.7911, 0.8474, 0.3266], ["O", 0.6024, 0.0055, 0.2727], ["Ta", 0.0051, 0.8664, 0.8696], ["Sn", 0.4272, 0.8149, 0.8947], ["O", 0.7851, 0.0268, 0.4614], ["O", 0.4172, 0.6342, 0.4976], ["O", 0.0431, 0.9907, 0.4438], ["O", 0.9115, 0.7074, 0.1688], ["O", 0.8437, 0.2378, 0.5304], ["Sn", 0.4913, 0.2161, 0.4926], ["Ta", 0.9341, 0.1143, 0.4274], ["O", 0.6936, 0.0432, 0.8345], ["O", 0.3499, 0.6626, 0.838], ["O", 0.6779, 0.5349, 0.5177], ["O", 0.0871, 0.8421, 0.2488], ["O", 0.2609, 0.0867, 0.448], ["O", 0.8385, 0.8514, 0.8705], ["Ta", 0.2591, 0.5405, 0.7882], ["O", 0.3744, 0.5032, 0.2152], ["O", 0.0556, 0.7923, 0.7352], ["Sn", 0.6643, 0.1609, 0.2216], ["O", 0.643, 0.7959, 0.5218], ["Ta", 0.6613, 0.9235, 0.4181], ["O", 0.1937, 0.2299, 0.762], ["O", 0.6179, 0.5238, 0.2745], ["O", 0.8549, 0.6453, 0.7066], ["O", 0.6291, 0.7176, 0.122], ["O", 0.7458, 0.3457, 0.8799], ["Sn", 0.4905, 0.3842, 0.2745], ["Sn", 0.2069, 0.1664, 0.5956], ["Ta", 0.6945, 0.5685, 0.1217], ["Sn", 0.3186, 0.4908, 0.5173], ["O", 0.8245, 0.1985, 0.3029], ["Sn", 0.3844, 0.9378, 0.5919], ["O", 0.6741, 0.1196, 0.0467], ["O", 0.6236, 0.2704, 0.3739], ["O", 0.5982, 0.477, 0.0332], ["O", 0.3167, 0.8816, 0.2189], ["O", 0.1656, 0.644, 0.1484], ["Sn", 0.0188, 0.5098, 0.4242], ["O", 0.9735, 0.3105, 0.8331], ["Sn", 0.4867, 0.8303, 0.1683], ["O", 0.3895, 0.1913, 0.6313], ["O", 0.8035, 0.9233, 0.0869]]}, "run_times": ["r²SCAN and HSE06 on the channel's crystal in our DFT code (4 atoms): 11 s on 16 vCPUs (Intel Xeon).", "melt, quench and vibrations of the glass with PET-MAD, 6 runs (104 atoms): 1,802 to 2,399 s each on 4 vCPUs (AMD EPYC).", "r²SCAN relaxation of the glass in our DFT code, 6 runs (104 atoms): 273 to 554 s each on 16 vCPUs (Intel Xeon).", "levels of the glass in our DFT code, once with HSE06 and twice with dielectric-dependent PBE0, 6 runs (104 atoms): 422 to 854 s each on 16 vCPUs (Intel Xeon).", "melt and quench of the insulator on the channel with PET-MAD, 10 runs (284 atoms): 548 to 3,017 s each on 16 vCPUs (AMD EPYC, Intel Xeon).", "r²SCAN relaxation of the stack in our DFT code, 10 runs (374 atoms): 491 to 1,434 s each on 16 vCPUs (Intel Xeon)."]}